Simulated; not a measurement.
{"formula": "SnO", "space_group": "P4/nmm", "property": "effective masses", "method": {"name": "HSE06 with spin–orbit coupling and without phonons, as the bare bands' conductivity masses, averaged over each edge's carriers at 300 K", "program": "dft"}, "caution": "Some of these results are doubtful; see the notes after them.", "structure": {"origin_choice": 2, "cell": {"a": 3.794, "c": 4.768}, "sites": [["Sn", "2c", 0.25, 0.25, 0.2403], ["O", "2a", 0.75, 0.25, 0]], "relaxed_in": "r²SCAN+rVV10", "starting_structure": "a measured one from the Crystallography Open Database"}, "values": {"electron_mass_mₑ": 0.28, "electron_mass_in_the_lightest_direction_mₑ": 0.25, "electron_mass_in_the_heaviest_direction_mₑ": 0.41, "electron_density_of_states_mass_mₑ": 0.48, "effective_density_of_conduction_states_at_300_K_per_cm3": 8.5e+18, "hole_mass_mₑ": 1.3, "hole_mass_in_the_lightest_direction_mₑ": 0.73, "hole_mass_in_the_heaviest_direction_mₑ": 2.0, "hole_density_of_states_mass_mₑ": 2.0, "effective_density_of_valence_states_at_300_K_per_cm3": 6.9e+19}, "ground_state": {"method": "r²SCAN+rVV10", "program": "dft", "energy_above_hull_meV_per_atom": 39, "magnetic_order": "none"}, "notes_on_the_results": {"notes": ["Electrons at 300 K, from the DFT code's levels in HSE06, with spin–orbit coupling. The sums are on a k-mesh of 87,480 points, which is filled where there are carriers. HSE06's levels were found at 61 distinct points, and give a gap of 0.27 eV. The electrons lie in one valley at M.", "Over all their valleys, the conductivity mass is 0.25 mₑ in the ab plane and 0.41 along c, with a harmonic mean of 0.28. The density-of-states mass is 0.48 mₑ, and so the complexity factor is 2.2, which is that mass over the conductivity mass's harmonic mean in all three directions, both unrounded, to the power 3/2. Somewhere among the calculated states within 0.1 eV of the edge, the band meets the next.", "Holes at 300 K, from the DFT code's levels in HSE06, with spin–orbit coupling. The sums are on a k-mesh of 10,648 points, which is filled where there are carriers. HSE06's levels were found at 51 distinct points, and give a gap of 0.27 eV. The holes lie in one valley at Γ.", "Over all their valleys, the conductivity mass is 1.96 mₑ in the ab plane and 0.73 along c, with a harmonic mean of 1.25. The density-of-states mass is 1.96 mₑ, and so the complexity factor is 2.0, which is that mass over the conductivity mass's harmonic mean in all three directions, both unrounded, to the power 3/2. Among the calculated states within 0.1 eV of the edge, the next band lies at least 3.99 eV lower at the same wavevector.", "The remaining notes are on the crystal's structure and ground state.", "Only estimates put some other structures of this formula higher, so one may still be lower. They rest partly on a stored DFT result in the DFT code's r²SCAN+rVV10, and partly on structures that a learned potential relaxed, and DFT didn't.", "The ground state's bands, in r²SCAN+rVV10, touch or overlap only slightly, and that functional can close a real gap."], "on_the_method": {"known_error": "We have no test on so narrow a gap, and in our tests on 15 crystals without moments and with gaps over 1 eV, HSE06's electron masses were typically 10% from the measured ones, while holes' are less sure."}}, "run_times": {"this_property": ["HSE06 single point with band energies (4 atoms, 216 k-points, bands at 1 k-point): 13 s on 16 vCPUs (Intel Xeon).", "r²SCAN single point with band energies, 2 runs (4 atoms, 108 k-points, bands at 50 k-points): 4 s each on 4 vCPUs (Intel Xeon).", "r²SCAN+SOC single point with band energies, 2 runs (4 atoms, 108 k-points, bands at 50 k-points): 21 to 23 s each on 4 vCPUs.", "HSE06+SOC single point with band energies, 17 runs (4 atoms, 108 k-points): from 35 s (bands at 3 k-points) to 4.3 min (bands at 13 k-points) on 16 vCPUs (AMD EPYC), summing to 27 min.", "Together these used 7.3 vCPU-hours."]}}